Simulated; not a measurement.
{"formula": "NaNpI4", "space_group": "C2/m", "property": "Mössbauer parameters", "of": {"nucleus": "237Np"}, "method": {"name": "r²SCAN+rVV10", "program": "dft", "known_error": "In our tests its isomer shifts missed 6 measured ones by 6 mm/s on average, of a range of 92."}, "notes": ["The parameters are for atoms at rest. They are calculated with harder PAW data than usual. Velocities are for the γ ray of 59.54 keV. The coupling is eQVzz, for the ground level's tabulated quadrupole moment Q of +3886 mb (Stone, IAEA, INDC(NDS)-0833, 2021).", "The isomer shift is against NpAl₂, from the density at the nucleus by a straight line that is fitted to the measured shifts of 6 sites. So few sites, of which only one is in a metal, make the known error itself unsure. The one of Np(VI) was missed by 16 mm/s when it was left out of the fit. We haven't compared this nucleus's calculated couplings with measured ones.", "Spin–orbit coupling is left out, which can move the gradients at and beside Np and I. In our tests it moved some heavy elements' by next to nothing, and Bi's in Bi₂Se₃ by over half.", "The gradients are those of the magnetic state, whose order, uneven filling of the orbitals or slight distortion can give a site a gradient or an asymmetry that the structure's symmetry forbids.", "The remaining notes are on the crystal's structure and ground state.", "A partly filled 5f shell has several states in r²SCAN, and a calculation can end in one that is up to 0.1 eV per atom above the lowest, with another gap and another ranking of the magnetic orders.", "The ground state's moments on neptunium are the spins alone, without the orbital moments that spin–orbit coupling brings. The real moments on neptunium, and their order, may be quite different, or they may vanish.", "r²SCAN puts the filled 5f levels of neptunium too high and the empty ones too low, so the real gap may be much wider than r²SCAN's, as it was by 1.5 to 2 eV in our tests of three dioxides.", "With spin–orbit coupling a gap in r²SCAN+rVV10 is usually too narrow, so it needn't be nearer the real one than the gap without.", "r²SCAN+rVV10 can choose the wrong magnetic order, or give one to a crystal that really has none."], "caution": "The crystal's structure or ground state is in some doubt; see the notes after the results.", "structure": {"cell": {"a": 15.88, "b": 4.537, "c": 7.765, "beta": 118.83}, "sites": [["Na", "2a", 0, 0, 0], ["Np", "2d", 0, 0.5, 0.5], ["I", "4i", 0.1312, 0, 0.4734], ["I", "4i", 0.3752, 0, 0.0507]], "relaxed_in": "r²SCAN+rVV10", "starting_structure": "a calculated one from the Alexandria database"}, "values": {"sites": {"Np": {"isomer_shift_mm_per_s": 27, "quadrupole_coupling_mm_per_s": null}}}, "ground_state": {"method": "r²SCAN+rVV10", "program": "dft", "energy_above_hull_meV_per_atom": 43, "magnetic_order": "ferromagnetic", "kind_of_order_is_decided_in_this_method": false}, "notes_on_the_results": {"notes": ["At Np the calculation gives a quadrupole coupling eQVzz of −34.27 mm/s, from Vzz = −17.5 towards a neighbouring I and η = 0.43, with Vzz in 10²¹ V/m².", "No quadrupole coupling is given as a value, since the f shell may be partly filled, and this calculation can't be relied on for which of its orbitals are filled.", "No hyperfine field is given, since at Np it usually comes mostly from the 5f electrons' orbital moment, which needs spin–orbit coupling.", "The remaining notes are on the crystal's structure and ground state.", "The magnetic order is undecided, since the lowest states are too close to rank with confidence."]}, "run_times": {"this_property": ["r²SCAN+rVV10 single point with electric field gradients (6 atoms, 240 k-points, spin-polarised, 800 eV cutoff): 9.9 min on 16 vCPUs (Intel Xeon)."]}}